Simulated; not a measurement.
{"formula": "Sr5Ca3Mn3Ti5O24", "space_group": "P1", "property": "Bader charges", "method": {"name": "r²SCAN+U (U = 1.7 eV on Mn and 1.4 eV on Ti), with Bader's analysis of the density", "program": "our DFT code", "known_error": "In our tests on over 100 crystals, our DFT code's and VASP's mean charges of an element differed by 0.01 e in the median, and by about 0.3 e at most, in perchlorates, where our DFT code's match a calculation with all the electrons."}, "notes": ["Sites are numbered by element in the order of the structure's list, and are given only where an element's atoms differ by 0.05 e or more.", "A Bader charge is not an oxidation state: in a salt it's usually smaller, and in an alloy it also counts how the atoms share the space.", "Our own script averages the atoms' charges, and gives any maximum of the density on a bond between two like atoms of a non-metal or metalloid to those atoms.", "The remaining notes are on the crystal's structure and ground state.", "In our tests on oxides, the gap in r²SCAN with a U missed measured ones by 0.5 eV on average, and was about as often too wide as too narrow.", "r²SCAN+U can choose the wrong magnetic order, or give one to a crystal that really has none."], "caution": "The crystal's structure or ground state is in some doubt; see the notes after the results.", "structure": {"cell": {"a": 7.692, "b": 7.676, "c": 7.668, "alpha": 90, "beta": 90.01, "gamma": 89.88}, "sites": [["Sr", "1a", 0, 0, 0], ["Sr", "1a", 0.0058, -0.0099, 0.5029], ["Sr", "1a", 0.4952, -0.0131, 0.5029], ["Sr", "1a", 0.5009, 0.4938, 0.5028], ["Sr", "1a", 0.4882, 0.9961, 0.9996], ["Ca", "1a", 0.012, 0.4871, 0.5055], ["Ca", "1a", 0.0028, 0.5065, 1.0005], ["Ca", "1a", 0.4798, 0.5041, 0.9998], ["Mn", "1a", 0.2478, 0.2485, 0.7524], ["Mn", "1a", 0.2468, 0.7429, 0.7525], ["Mn", "1a", 0.2465, 0.7434, 0.2505], ["Ti", "1a", 0.2469, 0.2487, 0.2504], ["Ti", "1a", 0.7496, 0.249, 0.251], ["Ti", "1a", 0.7503, 0.2492, 0.7525], ["Ti", "1a", 0.7506, 0.7415, 0.251], ["Ti", "1a", 0.7505, 0.7418, 0.7524], ["O", "1a", 0.2242, 0.496, 0.7705], ["O", "1a", 0.2284, 0.7249, 0.5024], ["O", "1a", 0.2705, 0.2612, 0.5059], ["O", "1a", 0.223, 0.5002, 0.2363], ["O", "1a", 0.224, 0.2382, 0.9975], ["O", "1a", 0.2629, -0.0052, 0.7401], ["O", "1a", 0.2633, 0.7513, 0.0014], ["O", "1a", 0.2652, 0.9915, 0.262], ["O", "1a", 0.4945, 0.2691, 0.7809], ["O", "1a", 0.4924, 0.7236, 0.2599], ["O", "1a", 0.4919, 0.7271, 0.7436], ["O", "1a", 0.4983, 0.2728, 0.2235], ["O", "1a", 0.7341, -0.0044, 0.2188], ["O", "1a", 0.7378, -0.0045, 0.7841], ["O", "1a", 0.7806, 0.285, 0.001], ["O", "1a", 0.7358, 0.6989, 0.0014], ["O", "1a", 0.7232, 0.2155, 0.5023], ["O", "1a", 0.7753, 0.4963, 0.2938], ["O", "1a", 0.7704, 0.496, 0.7106], ["O", "1a", 0.7547, 0.7775, 0.5021], ["O", "1a", 1.001, 0.2303, 0.2767], ["O", "1a", 1.0047, 0.2346, 0.7247], ["O", "1a", 1.0024, 0.7567, 0.7687], ["O", "1a", 1.0022, 0.7621, 0.2342]], "relaxed_in": "r²SCAN+U (U = 1.7 eV on Mn and 1.4 eV on Ti)", "starting_structure": "a calculated one from the Materials Project"}, "values": {"mean_charges_e": {"Sr": 1.62, "Ca": 1.63, "Mn": 2.02, "Ti": 2.37, "O": -1.29}, "charges_of_unlike_sites_e": {"O1": -1.22, "O2": -1.24, "O3": -1.28, "O4": -1.26, "O5": -1.27, "O6": -1.24, "O7": -1.23, "O8": -1.29, "O9": -1.28, "O10": -1.28, "O11": -1.28, "O12": -1.34, "O13": -1.34, "O14": -1.34, "O15": -1.32, "O16": -1.33, "O17": -1.32, "O18": -1.31, "O19": -1.31, "O20": -1.32, "O21": -1.31, "O22": -1.26, "O23": -1.27, "O24": -1.27}, "mean_basin_volumes_Å3": {"Sr": 14.9, "Ca": 11.6, "Mn": 6.6, "Ti": 6.6, "O": 12.1}}, "ground_state": {"method": "r²SCAN+U", "program": "our DFT code", "energy_above_hull_meV_per_atom": 21, "magnetic_order": "ferrimagnetic", "kind_of_order_is_decided_in_this_method": false}, "notes_on_the_results": {"notes": ["The remaining notes are on the crystal's structure and ground state.", "The crystal's relaxation moved far from the starting structure.", "The magnetic order is undecided, since the lowest states are too close to rank with confidence."]}, "run_times": {"this_property": ["Our DFT code, r²SCAN+U single point with Bader charges (40 atoms, 96 k-points, spin-polarised): 4.2 min on 16 vCPUs (AMD EPYC)."]}}